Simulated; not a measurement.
{"formula": "LaMg2GeN", "space_group": "Cmcm", "property": "plasma frequency and Fermi velocity", "method": {"name": "r²SCAN", "program": "The DFT code and BoltzTraP2 26.3.1", "known_error": "In our tests on 28 metals, its plasma frequencies missed the measured ones by 13% in the median and were mostly too high, most of all in the magnets Fe and FeSn, at 1.7 and 2.6 times the measured."}, "notes": ["BoltzTraP2 interpolated the bands from 9638 irreducible k-points. The sums over the Fermi surface are at 300 K, without spin–orbit coupling. The plasma frequency is Drude's, unscreened. All electrons are taken to have one mean free path λ, which isn't calculated. Correlations that make electrons heavier are left out."], "caution": "Some of these results are doubtful; see the notes after them.", "values": {"plasma_frequency_eV": 1.49, "rms_fermi_velocity_1e5_m_per_s": 4.26, "resistivity_times_mean_free_path_1e-16_ohm_m2": 99.4, "lowest_plasma_frequency_eV": 0.41, "highest_plasma_frequency_eV": 2.06, "resistivity_times_mean_free_path_along_best_axis_1e-16_ohm_m2": 55.6, "resistivity_times_mean_free_path_along_worst_axis_1e-16_ohm_m2": null}, "structure": {"cell": {"a": 3.972, "b": 12.412, "c": 7.657}, "sites": [["La", "4c", 0, 0.4627, 0.25], ["Mg", "8f", 0, 0.16, 0.054], ["Ge", "4c", 0, 0.7341, 0.25], ["N", "4a", 0, 0, 0]], "relaxed_in": "r²SCAN", "starting_structure": "a calculated one from the Alexandria database"}, "ground_state": {"method": "r²SCAN", "program": "dft", "energy_above_hull_meV_per_atom": 63, "magnetic_order": "none"}, "notes_on_the_results": {"notes": ["The plasma frequency is 2.06 eV along a, 1.51 along c and 0.41 along b, with a root mean square of 1.49. On their own k-mesh, these sums have 0.089 states per eV and atom at the Fermi level.", "The resistivity times λ is 55.6 × 10⁻¹⁶ Ω m² along a, 88.6 along c and 1100 along b, with a harmonic mean of 99.4. A product of over 999 isn't given as a value, since it is only rough, and the k-mesh's noise can make it far too low.", "These figures aren't quite converged: between the two densest k-meshes that were used, the lowest, the middle and the highest plasma frequency differ by 0.02, 0.03 and 0.08 eV, and their root mean square by 3%.", "In this method it has few carriers, whose number rests on a slight overlap of the bands, so these figures are only rough.", "The remaining notes are on the crystal's structure and ground state.", "The ground state's bands, in r²SCAN, touch or overlap only slightly, and that functional can close a real gap."]}, "run_times": {"this_property": ["r²SCAN single point with band energies, 15 runs (10 atoms, 240 k-points): from 7 s (bands at 320 k-points) to 62 s (bands at 2,409 k-points) on 16 vCPUs, summing to 6.5 min.", "BoltzTraP2, band interpolation and Boltzmann transport, 4 runs (10 atoms, 4 bands): from 2 s (81 irreducible k-points) to 7 s (1,326 irreducible k-points) on 4 vCPUs (AMD EPYC), summing to 15 s.", "BoltzTraP2, band interpolation and Boltzmann transport, 2 runs (10 atoms, 4 bands): 46 s (3,474 irreducible k-points) and 4.3 min (9,638 irreducible k-points) on 32 vCPUs (AMD EPYC).", "Together these used 4.5 vCPU-hours."]}}